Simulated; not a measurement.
{"material": "amorphous SiO₂/largely crystalline HfO₂ with an oxide layer of 75% Nb and 25% Te", "family": "dipole layers between amorphous silica and largely crystalline hafnia", "design": {"dopant": "Te", "codopant": "Nb", "share": 75}, "added_cations_1e14_per_cm2": {"Nb": 5.44, "Te": 1.81}, "method": "Learned potentials made this structure. NEP89 quenched the two films, and PET-MAD relaxed them, and then, with every mass set to 25 u, melted the middle of the stack at 5000 K, held it at 3200 K for 4.5 ps, cooled it to 1400 K in 9 ps and then to 100 K, and relaxed it. r²SCAN at 500 eV (PAW, Γ point, dipole correction) then relaxed it for up to 12 steps, towards 0.12 eV/Å. Atoms tagged 0 stayed where the potentials put them, and those tagged 2 moved as one body. The undoped stacks' and crystalline oxides' values were calculated beforehand in the DFT code, with the same PAW files. A threshold shift is the vacuum step of a blank, which is the same stack with a layer of HfO₂, less this stack's.", "check_against_measurements": "This method missed its check: for six elements, differences between mean shifts were 0.32 V off, where 0.25 was allowed and predicting no change gives 0.44. That supports a large change's direction, and not its size. The other quantities are unchecked. No measured shift was compared for Nb. No measured shift was compared for Te.", "limits": "There is no silicon channel, gate metal or fixed charge, and the layer was put at the interface by hand. The potentials have no explicit long-range electrostatics. PET-MAD's energies favour large dipoles more than r²SCAN's do, so it probably exaggerates differences between layers. The slab's free faces can set its gap. The melt's height is fixed by an assumed volume for each oxide, which the added thickness mostly repeats.", "note": "This is one small glass. Its step scatters from glass to glass by 0.6 to 1.2 V, depending on the layer, so only the mean of many is a prediction. A state's shares are as the DFT code divides it among the atoms, and another division would give other shares.", "zero_of_the_shifts": "The blank only adds HfO₂ to HfO₂, which should shift nothing, yet its vacuum step lies 0.26 ± 0.05 V from that of the stack with no layer, for an unknown cause. So the zero of these shifts is unsure by about that much, and those from the blank were mostly more negative than the measured ones.", "threshold_shift_of_all_cells_V": {"mean": -0.487, "standard_error": 0.064, "cells": 126, "mean_from_the_stack_with_no_layer": -0.21}, "r2SCAN": {"vacuum_step_hafnia_less_silica_eV": -0.609, "slab_gap_eV": 2.985, "highest_filled_state_shares": {"O": 0.95, "Si": 0.0, "Hf": 0.05, "Nb": 0.0, "Te": 0.0}, "lowest_empty_state_shares": {"O": 0.42, "Si": 0.01, "Hf": 0.02, "Nb": 0.16, "Te": 0.4}, "threshold_shift_V": -0.493, "largest_force_left_eV_per_angstrom": 0.117, "dopants": {"Nb": {"effective_coordination_number": 4.38, "oxygen_bond_angstrom": 1.904, "share_of_its_oxygens_on_Si": 0.25, "share_of_its_oxygens_on_Hf": 0.71}, "Te": {"effective_coordination_number": 2.99, "oxygen_bond_angstrom": 1.889, "share_of_its_oxygens_on_Si": 0.4, "share_of_its_oxygens_on_Hf": 0.4}}, "Si_O_Si_bridges": 43, "oxygens_on_one_Si": 10, "O_O_bonds": 0}, "structure_from_the_learned_potentials": {"cell_angstrom": [10.5, 10.5, 30.0], "elements": "O Si O Si O O Si Si O Si O Si O O O O Si O O O O Si Si O O O Si O O O O O Si O O O O Si O O O O Si O O Si Si Si O O O Si O O Si O O O O O O Si Si O O O O O Si Si Si Si O O O O O Hf O Hf O Hf O O O O Hf O O O Hf O O O Hf Hf O O O O O Hf O O O Hf O O O O O Hf Hf Hf Hf Hf Hf O O Hf O O O O Hf Hf O Hf O O Hf O Hf O O O O Hf Hf Hf O O O O Nb O Nb O Nb O O O O Nb O O O O Nb O O O O Nb O O O O Te Te O", "tags": "110001111000001110101000011001101010100010010100000011001001111111111100121211121111221212211211111221221222122112122122212212122222111122121211111111111111111111111111111", "positions_angstrom": [[10.476, 9.356, 12.304], [7.126, 3.584, 10.878], [5.775, 4.204, 5.604], [0.482, 7.724, 6.248], [7.397, 4.171, 7.614], [2.959, 3.718, 10.04], [5.606, 10.338, 10.923], [5.998, 2.142, 13.044], [6.221, 6.919, 14.999], [7.151, 4.893, 6.168], [1.87, 5.605, 8.483], [2.647, 4.184, 8.494], [4.549, 8.046, 6.506], [10.038, 4.964, 7.479], [6.763, 2.602, 9.658], [7.194, 5.073, 10.254], [6.471, 6.46, 9.834], [0.224, 9.252, 5.703], [7.6, 7.632, 9.747], [6.677, 8.81, 7.619], [6.062, 3.506, 12.109], [1.114, 0.074, 6.156], [10.056, 5.0, 5.848], [2.691, 8.866, 8.409], [0.391, 0.531, 7.524], [1.705, 5.255, 11.729], [2.822, 4.059, 11.651], [0.072, 7.45, 7.823], [1.223, 1.496, 5.375], [10.262, 6.094, 10.003], [0.091, 1.454, 12.115], [8.544, 4.627, 5.344], [2.938, 9.428, 9.925], [0.797, 4.043, 5.368], [4.081, 4.841, 12.274], [3.434, 2.932, 5.659], [6.865, 10.156, 9.934], [5.918, 7.465, 7.137], [4.088, 4.281, 7.758], [10.306, 6.548, 5.366], [4.249, 7.18, 13.293], [8.363, 1.619, 7.709], [0.286, 5.98, 8.504], [0.171, 3.605, 10.519], [2.669, 10.062, 6.209], [8.81, 5.914, 13.527], [9.507, 0.617, 8.332], [7.537, 9.067, 8.964], [5.611, 6.534, 8.429], [2.092, 7.518, 6.196], [8.942, 9.605, 8.436], [4.738, 3.371, 6.562], [8.465, 2.928, 11.502], [9.746, 1.236, 9.785], [7.131, 2.637, 8.099], [1.788, 3.089, 7.621], [9.725, 5.358, 12.371], [5.706, 2.26, 7.332], [6.842, 6.506, 6.2], [4.872, 3.553, 17.328], [4.256, 10.401, 10.008], [9.849, 2.295, 10.97], [4.488, 7.809, 11.832], [5.408, 9.124, 11.966], [3.199, 8.151, 10.916], [1.709, 10.277, 10.599], [5.982, 1.049, 11.884], [2.529, 2.785, 12.603], [1.035, 0.138, 12.038], [0.221, 5.093, 11.177], [1.808, 2.898, 5.984], [3.081, 8.616, 6.844], [3.815, 5.51, 18.932], [1.965, 9.019, 24.652], [8.877, 7.564, 13.669], [5.465, 9.017, 24.648], [5.374, 0.28, 20.869], [9.785, 8.364, 18.372], [0.398, 9.902, 18.986], [3.716, 2.62, 24.214], [5.231, 4.344, 14.71], [3.503, 1.231, 20.374], [9.064, 1.43, 18.912], [6.309, 1.016, 16.546], [3.718, 4.089, 22.824], [7.217, 4.088, 22.832], [5.438, 4.103, 19.255], [1.974, 6.576, 24.597], [1.08, 7.732, 14.17], [0.215, 4.092, 22.836], [7.214, 2.615, 24.219], [2.897, 0.551, 15.8], [6.919, 2.919, 19.771], [8.964, 6.575, 24.604], [1.842, 0.141, 17.563], [0.264, 5.156, 20.023], [0.494, 1.336, 16.737], [0.046, 3.04, 20.189], [2.057, 5.57, 20.96], [1.969, 3.768, 24.644], [7.219, 1.363, 22.633], [5.184, 9.265, 19.225], [3.723, 6.618, 22.638], [0.207, 1.366, 22.638], [4.19, 6.232, 16.551], [5.468, 5.207, 23.12], [0.213, 9.338, 22.839], [7.218, 6.616, 22.642], [3.729, 0.083, 18.679], [3.714, 9.337, 22.832], [8.963, 3.767, 24.652], [6.398, 2.897, 15.898], [0.061, 2.721, 18.07], [3.716, 7.869, 24.225], [3.014, 4.548, 17.012], [0.215, 7.871, 24.232], [8.965, 5.208, 23.128], [1.932, 0.206, 21.097], [5.466, 1.324, 24.584], [7.215, 7.868, 24.228], [3.714, 1.363, 22.633], [8.952, 0.175, 21.077], [7.217, 9.335, 22.834], [5.466, 6.573, 24.598], [0.192, 0.996, 20.46], [0.214, 2.62, 24.222], [5.591, 7.831, 20.568], [5.466, 10.451, 23.115], [0.217, 6.618, 22.647], [8.963, 9.019, 24.656], [1.964, 10.455, 23.121], [5.462, 3.766, 24.645], [7.3, 6.644, 20.45], [5.455, 5.358, 20.974], [7.311, 5.588, 13.082], [1.714, 5.995, 16.132], [1.963, 1.328, 24.589], [8.963, 10.455, 23.122], [7.3, 1.167, 20.473], [1.968, 5.208, 23.122], [1.704, 1.617, 18.992], [8.961, 1.325, 24.595], [3.344, 8.122, 19.652], [7.046, 4.855, 16.412], [3.741, 6.559, 20.477], [1.497, 4.181, 18.196], [8.804, 5.316, 16.675], [5.688, 8.401, 17.497], [5.422, 5.55, 13.413], [0.293, 6.807, 18.968], [7.153, 2.294, 14.124], [9.391, 5.207, 14.875], [5.462, 6.72, 11.083], [7.977, 0.738, 17.366], [9.516, 4.528, 18.188], [1.968, 0.247, 13.345], [8.953, 5.459, 20.928], [4.705, 1.857, 14.023], [2.854, 1.772, 14.382], [1.262, 8.707, 16.794], [8.684, 7.088, 16.939], [6.617, 5.883, 18.65], [8.325, 8.099, 19.647], [5.945, 6.712, 16.772], [4.022, 3.028, 20.09], [8.34, 2.565, 16.663], [8.871, 9.738, 16.858], [2.549, 3.25, 15.487], [10.105, 8.912, 14.104], [2.389, 7.649, 15.656], [6.892, 10.491, 18.877]]}, "structure_after_r2SCAN": {"cell_angstrom": [10.5, 10.5, 30.0], "elements": "O Si O Si O O Si Si O Si O Si O O O O Si O O O O Si Si O O O Si O O O O O Si O O O O Si O O O O Si O O Si Si Si O O O Si O O Si O O O O O O Si Si O O O O O Si Si Si Si O O O O O Hf O Hf O Hf O O O O Hf O O O Hf O O O Hf Hf O O O O O Hf O O O Hf O O O O O Hf Hf Hf Hf Hf Hf O O Hf O O O O Hf Hf O Hf O O Hf O Hf O O O O Hf Hf Hf O O O O Nb O Nb O Nb O O O O Nb O O O O Nb O O O O Nb O O O O Te Te O", "tags": "110001111000001110101000011001101010100010010100000011001001111111111100121211121111221212211211111221221222122112122122212212122222111122121211111111111111111111111111111", "positions_angstrom": [[10.384, 9.339, 12.277], [7.095, 3.573, 10.886], [5.775, 4.204, 5.604], [0.482, 7.724, 6.248], [7.397, 4.171, 7.614], [2.938, 3.712, 10.033], [5.577, 10.31, 10.921], [5.937, 2.106, 13.034], [6.12, 6.83, 14.99], [7.151, 4.893, 6.168], [1.87, 5.605, 8.483], [2.647, 4.184, 8.494], [4.549, 8.046, 6.506], [10.038, 4.964, 7.479], [6.761, 2.595, 9.652], [7.166, 5.063, 10.261], [6.459, 6.458, 9.84], [0.224, 9.252, 5.703], [7.592, 7.628, 9.745], [6.677, 8.81, 7.619], [6.002, 3.454, 12.084], [1.114, 0.074, 6.156], [10.056, 5.0, 5.848], [2.691, 8.866, 8.409], [0.391, 0.531, 7.524], [1.668, 5.217, 11.762], [2.8, 4.035, 11.648], [0.072, 7.45, 7.823], [1.223, 1.496, 5.375], [10.262, 6.086, 10.0], [0.047, 1.434, 12.121], [8.544, 4.627, 5.344], [2.904, 9.424, 9.928], [0.797, 4.043, 5.368], [4.063, 4.835, 12.228], [3.434, 2.932, 5.659], [6.83, 10.14, 9.923], [5.918, 7.465, 7.137], [4.088, 4.281, 7.758], [10.306, 6.548, 5.366], [4.191, 7.156, 13.277], [8.363, 1.619, 7.709], [0.286, 5.98, 8.504], [0.138, 3.596, 10.525], [2.669, 10.062, 6.209], [8.739, 5.903, 13.505], [9.507, 0.617, 8.332], [7.537, 9.067, 8.964], [5.611, 6.534, 8.429], [2.092, 7.518, 6.196], [8.942, 9.605, 8.436], [4.738, 3.371, 6.562], [8.435, 2.921, 11.513], [9.735, 1.232, 9.786], [7.131, 2.637, 8.099], [1.788, 3.089, 7.621], [9.676, 5.375, 12.354], [5.706, 2.26, 7.332], [6.842, 6.506, 6.2], [4.735, 3.465, 17.29], [4.216, 10.401, 10.027], [9.818, 2.289, 10.977], [4.446, 7.784, 11.822], [5.378, 9.093, 11.955], [3.158, 8.147, 10.914], [1.647, 10.253, 10.571], [5.972, 1.004, 11.887], [2.528, 2.737, 12.572], [0.965, 0.099, 12.011], [0.192, 5.084, 11.186], [1.808, 2.898, 5.984], [3.081, 8.616, 6.844], [3.626, 5.358, 18.9], [1.762, 8.902, 24.614], [8.772, 7.558, 13.618], [5.263, 8.9, 24.61], [5.187, 0.144, 20.829], [9.608, 8.249, 18.371], [0.239, 9.787, 18.946], [3.513, 2.502, 24.176], [5.113, 4.29, 14.685], [3.316, 1.093, 20.344], [8.914, 1.311, 18.878], [6.183, 0.93, 16.505], [3.516, 3.972, 22.786], [7.015, 3.97, 22.795], [5.257, 3.969, 19.232], [1.771, 6.459, 24.559], [0.935, 7.694, 14.144], [0.012, 3.975, 22.798], [7.012, 2.498, 24.181], [2.789, 0.478, 15.775], [6.765, 2.812, 19.729], [8.762, 6.458, 24.566], [1.689, 0.037, 17.528], [0.063, 5.04, 20.006], [0.354, 1.228, 16.68], [-0.103, 2.935, 20.148], [1.864, 5.456, 20.919], [1.766, 3.65, 24.606], [7.017, 1.245, 22.595], [5.018, 9.146, 19.191], [3.521, 6.5, 22.6], [0.005, 1.249, 22.6], [4.053, 6.18, 16.544], [5.265, 5.089, 23.083], [0.01, 9.22, 22.801], [7.016, 6.498, 22.604], [3.56, -0.05, 18.644], [3.511, 9.22, 22.794], [8.761, 3.649, 24.614], [6.284, 2.812, 15.88], [-0.088, 2.612, 18.021], [3.514, 7.751, 24.187], [2.875, 4.484, 16.971], [0.012, 7.753, 24.194], [8.763, 5.09, 23.09], [1.739, 0.078, 21.058], [5.264, 1.206, 24.546], [7.013, 7.75, 24.19], [3.512, 1.245, 22.595], [8.753, 0.067, 21.036], [7.015, 9.217, 22.796], [5.264, 6.456, 24.56], [0.004, 0.88, 20.427], [0.011, 2.502, 24.184], [5.393, 7.708, 20.533], [5.264, 10.334, 23.077], [0.015, 6.501, 22.609], [8.761, 8.901, 24.618], [1.761, 10.337, 23.083], [5.26, 3.648, 24.607], [7.108, 6.529, 20.426], [5.26, 5.234, 20.934], [7.25, 5.522, 13.066], [1.58, 5.918, 16.06], [1.761, 1.21, 24.551], [8.761, 10.338, 23.084], [7.105, 1.059, 20.442], [1.766, 5.091, 23.084], [1.528, 1.495, 18.961], [8.759, 1.207, 24.557], [3.179, 7.97, 19.541], [6.939, 4.765, 16.382], [3.554, 6.438, 20.432], [1.353, 4.052, 18.109], [8.686, 5.232, 16.659], [5.599, 8.304, 17.482], [5.363, 5.526, 13.431], [0.111, 6.678, 18.916], [7.09, 2.27, 14.114], [9.3, 5.208, 14.861], [5.426, 6.718, 11.06], [7.838, 0.622, 17.346], [9.373, 4.417, 18.172], [1.92, 0.177, 13.301], [8.747, 5.337, 20.891], [4.654, 1.796, 14.021], [2.784, 1.704, 14.363], [1.13, 8.6, 16.751], [8.487, 6.992, 16.95], [6.442, 5.759, 18.626], [8.148, 7.984, 19.636], [5.825, 6.616, 16.769], [3.865, 2.879, 20.061], [8.214, 2.469, 16.656], [8.73, 9.623, 16.831], [2.436, 3.176, 15.439], [9.994, 8.897, 14.068], [2.251, 7.571, 15.607], [6.728, 10.389, 18.839]]}, "run_times": ["melt and quench of 2 cells with the learned potential PET-MAD, 64 runs (171 atoms): 3,088 to 7,959 s each on 4 vCPUs (AMD EPYC, Intel Xeon).", "r²SCAN relaxation, 128 runs (171 atoms): 127 to 1,144 s each on 16 vCPUs (AMD EPYC, Intel Xeon).", "HSE06 single point, 4 runs (171 atoms): 452 to 833 s each on 16 vCPUs (AMD EPYC, Intel Xeon)."]}